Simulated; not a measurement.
{"material": "Si₀.₇₁₈₇₅Ge₀.₂₁₈₇₅Sn₀.₀₆₂₅/Ge on Ge(001)", "family": "junctions of silicon, germanium and tin", "design": {"substrate": "Ge", "face": "001", "first": "Si0.71875Ge0.21875Sn0.0625", "second": "Ge"}, "junction": "Si₀.₇₁₈₇₅Ge₀.₂₁₈₇₅Sn₀.₀₆₂₅/Ge on Ge(001)", "substrate": "Ge", "face": "001", "method": "VASP. Each layer is strained to the substrate's lattice and relaxed in r²SCAN+rVV10. Its band edges are HSE06's, plus the shift that spin–orbit coupling gives the valence edge in r²SCAN. A superlattice of the two, relaxed in r²SCAN, lines them up. An alloy's conduction edge is the centre of its lowest unfolded valley. Its valence edge comes from the centre of its cell's three top levels, split again by the standard three-band formula, with its parents' calculated splitting under this strain and the cell's own strength of spin–orbit coupling.", "check_against_measurements": {"summary": "Against 19 measured junctions on (001), the barrier for holes missed by 0.10 eV on average, which passed narrowly. Most were measured by only one laboratory each, 17 have pure silicon as one side, and only three differ in tin, by up to 10%. The four barriers for electrons all join silicon to alloys with at most 35% germanium, so those in germanium-rich or tin alloys are unchecked, as are junctions of germanium with its tin alloys, the (110) face and the gaps.", "properties": {"barrier for holes": {"bar": "met", "least_change_taken_as_resolved": "0.2 eV"}, "barrier for electrons": {"bar": "missed, with only four measured junctions against the six needed, though those were 0.05 eV off on average", "least_change_taken_as_resolved": "0.2 eV"}}}, "limits": "The atoms are at rest and the interfaces abrupt. Each layer is taken as coherent and uniform, whether or not it could be grown so. This method's gaps are mostly too small, by up to about 0.3 eV in cubic III–V compounds, 0.5 in cubic II–VI ones and 0.9 in ZnO, so it can close a narrow gap that is really open. Against the centre of the top levels in cells of 256 atoms, in r²SCAN without spin–orbit coupling, an alloy's valence edge was mostly within 0.04 eV, but up to 0.12 too low in alloys of very unlike anions, whose highest, partly localised level lay up to 0.18 above it. The small cell also mixes the valleys, so the conduction edge can lie 0.3 eV above the cell's lowest level, and is then uncertain by about 0.1.", "definition": "A barrier is the step in energy that a carrier meets in passing from the first layer into the second, as the mean of the superlattice's two interfaces. For electrons it is the second layer's conduction edge less the first's, and for holes the first layer's valence edge less the second's.", "barriers_eV": {"HSE06": {"electrons": 0.447, "holes": -0.296}, "HSE06 with spin–orbit coupling": {"electrons": 0.447, "holes": -0.374}}, "alignment_as_calculated": "of type II, with electrons in the first layer and holes in the second, whose edges lie 0.27 eV apart", "first_layer": {"material": "Si0.71875Ge0.21875Sn0.0625", "cell": "one special quasirandom structure of 32 atoms", "unstrained_a_by_Vegards_law_A": 5.548, "mean_strain_in_plane_percent": 1.84, "strain_along_growth_axis_percent": -1.59, "mean_tensile_stress_in_plane_GPa": 3.0, "mean_bond_lengths_A": {"Ge–Ge": 2.472, "Ge–Sn": 2.59, "Si–Ge": 2.413, "Si–Si": 2.387, "Si–Sn": 2.551}, "band_gap_eV": {"HSE06": 0.661, "HSE06 with spin–orbit coupling": 0.643}, "HSE06_valleys_above_conduction_edge_eV": {"Δ": [0.36, 0.36, 0.0], "X": [0.42, 0.44, 0.14], "L": [0.73, 0.71, 0.72, 0.73], "Γ": [1.81]}, "splitting_of_top_two_valence_bands_from_its_parents_under_this_strain_eV": 0.2, "small_cells_own_highest_level_above_the_valence_edge_eV": -0.03, "structure_before_relaxing": {"cell_A": [[7.99, 0.0, 0.0], [0.0, 7.99, 0.0], [0.0, 0.0, 10.908]], "symbols": ["Ge", "Ge", "Si", "Si", "Si", "Si", "Si", "Ge", "Si", "Si", "Si", "Si", "Si", "Ge", "Ge", "Si", "Si", "Si", "Si", "Si", "Si", "Si", "Si", "Ge", "Si", "Ge", "Sn", "Si", "Si", "Si", "Si", "Sn"], "positions_A": [[0.0, 0.0, 0.682], [1.998, 0.0, 2.045], [1.998, 1.998, 3.409], [0.0, 1.998, 4.772], [0.0, 0.0, 6.136], [1.998, 0.0, 7.499], [1.998, 1.998, 8.862], [0.0, 1.998, 10.226], [0.0, 3.995, 0.682], [1.998, 3.995, 2.045], [1.998, 5.993, 3.409], [0.0, 5.993, 4.772], [0.0, 3.995, 6.136], [1.998, 3.995, 7.499], [1.998, 5.993, 8.862], [0.0, 5.993, 10.226], [3.995, 0.0, 0.682], [5.993, 0.0, 2.045], [5.993, 1.998, 3.409], [3.995, 1.998, 4.772], [3.995, 0.0, 6.136], [5.993, 0.0, 7.499], [5.993, 1.998, 8.862], [3.995, 1.998, 10.226], [3.995, 3.995, 0.682], [5.993, 3.995, 2.045], [5.993, 5.993, 3.409], [3.995, 5.993, 4.772], [3.995, 3.995, 6.136], [5.993, 3.995, 7.499], [5.993, 5.993, 8.862], [3.995, 5.993, 10.226]]}, "structure_after_relaxing": {"cell_A": [[7.99, 0.0, 0.0], [0.0, 7.99, 0.0], [0.0, 0.0, 10.92]], "symbols": ["Ge", "Ge", "Si", "Si", "Si", "Si", "Si", "Ge", "Si", "Si", "Si", "Si", "Si", "Ge", "Ge", "Si", "Si", "Si", "Si", "Si", "Si", "Si", "Si", "Ge", "Si", "Ge", "Sn", "Si", "Si", "Si", "Si", "Sn"], "positions_A": [[-0.018, 0.001, 0.662], [2.004, 0.016, 2.114], [1.98, 2.026, 3.468], [-0.003, 1.995, 4.779], [0.021, 0.035, 6.136], [1.979, 0.052, 7.476], [1.998, 1.97, 8.84], [0.015, 2.022, 10.179], [0.035, 3.995, 0.657], [1.98, 3.977, 2.088], [2.001, 5.963, 3.457], [0.11, 5.994, 4.873], [-0.01, 3.962, 6.116], [1.984, 3.938, 7.471], [1.892, 6.019, 8.793], [-0.028, 5.97, 10.223], [4.007, 0.119, 0.762], [5.984, 0.137, 2.019], [6.01, 1.977, 3.459], [3.999, 1.999, 4.786], [3.976, 0.014, 6.165], [6.015, 0.008, 7.469], [5.993, 2.004, 8.816], [3.978, 1.996, 10.204], [3.954, 3.881, 0.756], [6.01, 3.863, 1.995], [5.985, 6.015, 3.438], [3.882, 5.99, 4.885], [4.008, 3.98, 6.145], [6.011, 3.985, 7.461], [6.104, 5.984, 8.766], [4.027, 5.997, 10.258]]}}, "second_layer": {"material": "Ge", "cell": "four atoms", "unstrained_a_by_Vegards_law_A": 5.65, "mean_strain_in_plane_percent": 0.0, "strain_along_growth_axis_percent": 0.0, "mean_tensile_stress_in_plane_GPa": -0.0, "mean_bond_lengths_A": {"Ge–Ge": 2.447}, "band_gap_eV": {"HSE06": 0.812, "HSE06 with spin–orbit coupling": 0.716}, "HSE06_valleys_above_conduction_edge_eV": {"L": [-0.0, -0.0, 0.0, 0.0], "Γ": [0.09], "Δ": [0.24, 0.24, 0.24], "X": [0.44, 0.44, 0.44]}, "r2SCAN_splitting_of_top_two_valence_bands_eV": 0.0, "structure_before_relaxing": {"cell_A": [[3.995, 0.0, 0.0], [0.0, 3.995, 0.0], [0.0, 0.0, 5.65]], "symbols": ["Ge", "Ge", "Ge", "Ge"], "positions_A": [[0.0, 0.0, 0.706], [1.998, 0.0, 2.119], [1.998, 1.998, 3.531], [0.0, 1.998, 4.944]]}, "structure_after_relaxing": {"cell_A": [[3.995, 0.0, 0.0], [0.0, 3.995, 0.0], [0.0, 0.0, 5.65]], "symbols": ["Ge", "Ge", "Ge", "Ge"], "positions_A": [[0.0, 0.0, 0.706], [1.998, 0.0, 2.119], [1.998, 1.998, 3.531], [0.0, 1.998, 4.944]]}}, "superlattice_before_relaxing": {"cell_A": [[7.99, 0.0, 0.0], [0.0, 7.99, 0.0], [0.0, 0.0, 33.33]], "symbols": ["Ge", "Ge", "Si", "Si", "Si", "Si", "Si", "Ge", "Si", "Si", "Si", "Si", "Si", "Ge", "Ge", "Si", "Si", "Si", "Si", "Si", "Si", "Si", "Si", "Ge", "Si", "Ge", "Sn", "Si", "Si", "Si", "Si", "Sn", "Ge", "Ge", "Si", "Si", "Si", "Si", "Si", "Si", "Si", "Si", "Si", "Si", "Si", "Ge", "Sn", "Si", "Ge", "Ge", "Ge", "Ge", "Ge", "Ge", "Ge", "Ge", "Ge", "Ge", "Ge", "Ge", "Ge", "Ge", "Ge", "Ge", "Ge", "Ge", "Ge", "Ge", "Ge", "Ge", "Ge", "Ge", "Ge", "Ge", "Ge", "Ge", "Ge", "Ge", "Ge", "Ge", "Ge", "Ge", "Ge", "Ge", "Ge", "Ge", "Ge", "Ge", "Ge", "Ge", "Ge", "Ge", "Ge", "Ge", "Ge", "Ge"], "positions_A": [[7.973, 0.001, 0.662], [2.004, 0.016, 2.114], [1.98, 2.026, 3.468], [7.987, 1.995, 4.779], [0.021, 0.035, 6.136], [1.979, 0.052, 7.476], [1.998, 1.97, 8.84], [0.015, 2.022, 10.179], [0.035, 3.995, 0.657], [1.98, 3.977, 2.088], [2.001, 5.963, 3.457], [0.11, 5.994, 4.873], [7.98, 3.962, 6.116], [1.984, 3.938, 7.471], [1.892, 6.019, 8.793], [7.962, 5.97, 10.223], [4.007, 0.119, 0.762], [5.984, 0.137, 2.019], [6.01, 1.977, 3.459], [3.999, 1.999, 4.786], [3.976, 0.014, 6.165], [6.015, 0.008, 7.469], [5.993, 2.004, 8.816], [3.978, 1.996, 10.204], [3.954, 3.881, 0.756], [6.01, 3.863, 1.995], [5.985, 6.015, 3.438], [3.882, 5.99, 4.885], [4.008, 3.98, 6.145], [6.011, 3.985, 7.461], [6.104, 5.984, 8.766], [4.027, 5.997, 10.258], [7.973, 0.001, 11.582], [2.004, 0.016, 13.033], [1.98, 2.026, 14.388], [7.987, 1.995, 15.698], [0.035, 3.995, 11.577], [1.98, 3.977, 13.008], [2.001, 5.963, 14.377], [0.11, 5.994, 15.793], [4.007, 0.119, 11.682], [5.984, 0.137, 12.938], [6.01, 1.977, 14.379], [3.999, 1.999, 15.706], [3.954, 3.881, 11.675], [6.01, 3.863, 12.915], [5.985, 6.015, 14.358], [3.882, 5.99, 15.804], [7.99, 7.99, 17.086], [1.998, 7.99, 18.498], [1.998, 1.998, 19.911], [7.99, 1.998, 21.323], [7.99, 7.99, 22.736], [1.998, 7.99, 24.148], [1.998, 1.998, 25.561], [7.99, 1.998, 26.973], [7.99, 7.99, 28.386], [1.998, 7.99, 29.798], [1.998, 1.998, 31.211], [7.99, 1.998, 32.623], [7.99, 3.995, 17.086], [1.998, 3.995, 18.498], [1.998, 5.993, 19.911], [7.99, 5.993, 21.323], [7.99, 3.995, 22.736], [1.998, 3.995, 24.148], [1.998, 5.993, 25.561], [7.99, 5.993, 26.973], [7.99, 3.995, 28.386], [1.998, 3.995, 29.798], [1.998, 5.993, 31.211], [7.99, 5.993, 32.623], [3.995, 7.99, 17.086], [5.993, 7.99, 18.498], [5.993, 1.998, 19.911], [3.995, 1.998, 21.323], [3.995, 7.99, 22.736], [5.993, 7.99, 24.148], [5.993, 1.998, 25.561], [3.995, 1.998, 26.973], [3.995, 7.99, 28.386], [5.993, 7.99, 29.798], [5.993, 1.998, 31.211], [3.995, 1.998, 32.623], [3.995, 3.995, 17.086], [5.993, 3.995, 18.498], [5.993, 5.993, 19.911], [3.995, 5.993, 21.323], [3.995, 3.995, 22.736], [5.993, 3.995, 24.148], [5.993, 5.993, 25.561], [3.995, 5.993, 26.973], [3.995, 3.995, 28.386], [5.993, 3.995, 29.798], [5.993, 5.993, 31.211], [3.995, 5.993, 32.623]]}, "superlattice_after_relaxing": {"cell_A": [[7.99, 0.0, 0.0], [0.0, 7.99, 0.0], [0.0, 0.0, 33.33]], "symbols": ["Ge", "Ge", "Si", "Si", "Si", "Si", "Si", "Ge", "Si", "Si", "Si", "Si", "Si", "Ge", "Ge", "Si", "Si", "Si", "Si", "Si", "Si", "Si", "Si", "Ge", "Si", "Ge", "Sn", "Si", "Si", "Si", "Si", "Sn", "Ge", "Ge", "Si", "Si", "Si", "Si", "Si", "Si", "Si", "Si", "Si", "Si", "Si", "Ge", "Sn", "Si", "Ge", "Ge", "Ge", "Ge", "Ge", "Ge", "Ge", "Ge", "Ge", "Ge", "Ge", "Ge", "Ge", "Ge", "Ge", "Ge", "Ge", "Ge", "Ge", "Ge", "Ge", "Ge", "Ge", "Ge", "Ge", "Ge", "Ge", "Ge", "Ge", "Ge", "Ge", "Ge", "Ge", "Ge", "Ge", "Ge", "Ge", "Ge", "Ge", "Ge", "Ge", "Ge", "Ge", "Ge", "Ge", "Ge", "Ge", "Ge"], "positions_A": [[7.994, 0.029, 0.703], [2.033, 0.002, 2.118], [2.014, 2.026, 3.454], [7.985, 1.993, 4.73], [0.021, 0.043, 6.114], [1.977, 0.055, 7.46], [1.997, 1.968, 8.826], [0.013, 2.02, 10.161], [0.052, 3.974, 0.711], [2.006, 3.993, 2.097], [2.007, 5.964, 3.472], [0.111, 5.996, 4.871], [7.979, 3.953, 6.092], [1.982, 3.933, 7.454], [1.891, 6.019, 8.776], [7.96, 5.97, 10.204], [3.994, 0.026, 0.695], [5.962, 0.121, 1.989], [5.979, 1.974, 3.423], [4.005, 1.998, 4.79], [3.98, 0.015, 6.162], [6.02, 0.011, 7.454], [5.995, 2.004, 8.8], [3.98, 1.993, 10.186], [3.949, 3.979, 0.703], [5.99, 3.881, 1.98], [5.989, 6.02, 3.438], [3.89, 5.991, 4.887], [4.013, 3.98, 6.14], [6.016, 3.982, 7.446], [6.108, 5.984, 8.745], [4.031, 5.998, 10.241], [7.966, -0.001, 11.563], [1.999, 0.016, 13.006], [1.968, 2.027, 14.359], [7.997, 1.998, 15.703], [0.032, 3.994, 11.552], [1.974, 3.974, 12.977], [1.998, 5.958, 14.339], [0.12, 5.987, 15.758], [4.012, 0.121, 11.669], [5.986, 0.138, 12.935], [6.017, 1.983, 14.375], [3.984, 2.004, 15.658], [3.956, 3.877, 11.656], [6.013, 3.861, 12.897], [5.982, 6.008, 14.347], [3.865, 5.98, 15.766], [8.024, 8.0, 17.083], [2.0, 8.019, 18.532], [1.995, 1.997, 19.963], [7.972, 1.995, 21.337], [7.983, 7.985, 22.744], [1.994, 7.991, 24.157], [1.995, 1.996, 25.579], [7.989, 1.998, 27.001], [7.982, 7.986, 28.415], [1.998, 7.978, 29.814], [2.004, 2.0, 31.189], [8.029, 2.032, 32.624], [8.011, 3.98, 17.089], [1.997, 3.963, 18.53], [2.0, 5.99, 19.908], [7.985, 5.993, 21.317], [7.982, 3.998, 22.743], [1.995, 3.995, 24.159], [1.995, 5.995, 25.577], [7.985, 5.995, 26.993], [7.988, 4.002, 28.413], [2.005, 4.012, 29.812], [2.003, 5.995, 31.254], [7.996, 5.965, 32.676], [3.957, 8.011, 17.063], [5.986, 7.984, 18.461], [5.99, 1.992, 19.891], [4.009, 1.996, 21.339], [3.999, 7.987, 22.749], [5.993, 7.988, 24.166], [5.994, 1.997, 25.58], [3.996, 1.995, 26.996], [4.003, 7.986, 28.415], [5.994, 7.992, 29.852], [5.988, 2.013, 31.259], [3.958, 2.005, 32.647], [3.968, 3.968, 17.081], [5.988, 3.997, 18.479], [5.985, 5.995, 19.897], [3.995, 5.992, 21.327], [4.0, 3.997, 22.748], [5.993, 3.998, 24.167], [5.993, 5.994, 25.577], [3.999, 5.998, 26.987], [3.998, 4.002, 28.399], [5.986, 3.998, 29.826], [5.99, 5.982, 31.262], [3.994, 5.994, 32.693]]}, "run_times": ["r²SCAN+rVV10 relaxation of a strained layer in VASP, 2 runs (4 to 32 atoms): 76 to 831 s each on 16 vCPUs (AMD EPYC, Intel Xeon).", "r²SCAN and HSE06 levels of a strained layer in VASP, 2 runs (4 to 32 atoms): 237 to 1,139 s each on 16 vCPUs (AMD EPYC, Intel Xeon).", "r²SCAN levels of a strained layer, without and with spin–orbit coupling, in VASP, 2 runs (4 to 32 atoms): 44 to 291 s each on 16 vCPUs (AMD EPYC).", "r²SCAN relaxation of the superlattice in VASP (96 atoms): 1,031 s on 60 vCPUs (AMD EPYC)."]}